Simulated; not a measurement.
{"formula": "Ti2Fe3Ir", "space_group": "P6_3/mmc", "property": "relaxed structure and formation energy", "method": {"name": "r²SCAN", "program": "dft", "known_error": "On magnetic metals in our tests, it missed measured formation enthalpies by 0.08 eV per atom and volumes by 2% on average. Its competing phases and elements may have used any of our builds. Put on one zero, their energies agreed within 0.13 meV per atom in nine of ten, but about one magnetic run in fifty ended in another state."}, "notes": ["A learned potential took the relaxation's first steps, and DFT finished it. No distortion of lower symmetry was looked for, except any that an order of spins or orbitals brings, so the crystal may be unstable against one.", "The values with spin–orbit coupling rest on a further run, with no atom moved and the spins started along c. All the others leave it out.", "The hull is built from a list of measured and predicted phases of these elements, in the same method. Most of those were relaxed by a learned potential and then loosely by DFT, which in a few left the potential's cell as it was.", "In our tests the cohesive energies of 22 transition metals missed by 0.4 eV per atom on average, and a compound carries its elements' errors in proportion.", "The states at the Fermi level are averaged over about 0.1 eV.", "The formation energy is relative to ω-Ti (lower in r²SCAN than its usual form), ferromagnetic bcc Fe and fcc Ir.", "Our list of phases has no other structure of this formula, so none was compared.", "r²SCAN puts the magnetic metals Cr, Fe and Co too low in energy beside many of their compounds, so one that has been made can seem unstable, most of all where that element is among its competing phases. In our tests, the formation energies of CoSb, Co₂P, Zr₂Co, HfCo₂, FeGe, FeSi and Cr₃Si lay about 0.1 to 0.2 eV per atom above measured ones, but those of Pt's alloys with Cr or Fe (CrPt₃, FePt, FePt₃ and Fe₃Pt) lay about as far below.", "r²SCAN can give a metal moments that are too large, or that the real one lacks, and can choose the wrong order."], "structure": {"cell": {"a": 4.843, "c": 8.204}, "sites": [["Ti", "4f", "1/3", "2/3", 0.0578], ["Fe", "6h", 0.8288, 0.6576, 0.25], ["Ir", "2a", 0, 0, 0]], "relaxed_in": "r²SCAN", "before_relaxation": {"source": "a calculated one from the Alexandria database", "space_group": "P6_3/mmc", "cell": {"a": 4.74, "c": 8.125}, "sites": [["Ti", "4f", "1/3", "2/3", 0.0718], ["Fe", "6h", 0.8252, 0.6504, 0.25], ["Ir", "2a", 0, 0, 0]]}}, "values": {"formation_energy_eV_per_atom": -0.352, "energy_above_hull_meV_per_atom": 94, "cohesive_energy_eV_per_atom": 5.43, "band_gap_eV": 0.0, "states_at_fermi_level_per_eV_per_atom": 0.91, "unenhanced_sommerfeld_coefficient_mJ_per_K2_per_mol_of_atoms": 2.15, "density_g_per_cm3": 9.08, "volume_Å3_per_atom": 13.89, "magnetic_order": "ferrimagnetic", "kind_of_order_is_decided_in_this_method": true, "net_moment_μB_per_formula_unit": 5.35, "formation_energy_with_spin_orbit_eV_per_atom": -0.357, "band_gap_with_spin_orbit_eV": 0.0, "states_at_fermi_level_with_spin_orbit_per_eV_per_atom": 0.9, "dimensions_of_bonding": 3, "is_polar": false, "nearest_neighbours_Å": {"Fe–Fe": 2.36, "Fe–Ir": 2.5, "Ti–Ir": 2.84}, "neighbours": {"Ti": "3 Ir at 2.84 Å, 9 Fe (3 at 2.87 and 6 at 2.89 Å) and 4 Ti (3 at 2.95 and 1 at 3.15 Å)", "Fe": "4 Fe (2 at 2.36 and 2 at 2.49 Å), 2 Ir at 2.50 Å and 6 Ti (2 at 2.87 and 4 at 2.89 Å) [icosahedron]", "Ir": "6 Fe at 2.50 Å and 6 Ti at 2.84 Å [icosahedron]"}, "lowest_mixture_of_other_formulas": [{"formula": "Ti2FeIr", "space_group": "Fm-3m", "share_of_atoms": 0.667, "formation_energy_eV_per_atom": -0.669, "structure_is_from": "the Materials Project"}, {"formula": "Fe", "share_of_atoms": 0.333}], "energy_above_that_mixture_meV_per_atom": 94}, "run_times": {"relaxation_and_ground_state": ["The learned potential PET-OMat, first guess at the structure, which DFT may not use (12 atoms): 10 s on 4 vCPUs (AMD EPYC).", "r²SCAN single point (12 atoms, 75 k-points, spin-polarised): 25 s on 4 vCPUs (Intel Xeon).", "r²SCAN relaxation, 3 runs (12 atoms, 320 k-points, spin-polarised): from 12 s (8 steps) to 56 s (7 steps) on 16 vCPUs (AMD EPYC), summing to 87 s.", "r²SCAN single point, 16 runs (12 atoms, 320 k-points, light settings): from 9 s to 45 s (spin-polarised) on 4 vCPUs, summing to 8.0 min.", "r²SCAN single point, 52 runs (spin-polarised): from 8 s to 5.1 min (both of those: 12 atoms, 320 k-points, light settings) on 16 vCPUs, summing to 28 min.", "r²SCAN single point with band energies (12 atoms, 600 k-points, bands at 128 k-points, spin-polarised): 18 s on 16 vCPUs (AMD EPYC).", "r²SCAN single point with density of states (12 atoms, 144 k-points, 1,152-point k-mesh for the density of states, spin-polarised): 12 s on 16 vCPUs (AMD EPYC).", "r²SCAN+SOC single point with density of states (12 atoms, 144 k-points, 1,152-point k-mesh for the density of states): 34 s on 16 vCPUs (AMD EPYC).", "Together these used 8.7 vCPU-hours."]}}